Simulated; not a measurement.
{"formula": "Zr6PdAl", "space_group": "I4/mmm", "property": "Bader charges", "method": {"name": "r²SCAN, with Bader's analysis of the density", "program": "our DFT code", "known_error": "In our tests on over 100 crystals, our DFT code's and VASP's mean charges of an element differed by 0.01 e in the median, and by about 0.3 e at most, in perchlorates, where our DFT code's match a calculation with all the electrons."}, "notes": ["Sites are numbered by element in the order of the structure's list, and are given only where an element's atoms differ by 0.05 e or more.", "A Bader charge is not an oxidation state: in a salt it's usually smaller, and in an alloy it also counts how the atoms share the space.", "Our own script averages the atoms' charges, and gives any maximum of the density on a bond between two like atoms of a non-metal or metalloid to those atoms.", "Electrons between the atoms, as in an electride, count as an atom's unless the density has a maximum there."], "values": {"mean_charges_e": {"Zr": 0.39, "Pd": -1.6, "Al": -0.76}, "charges_of_unlike_sites_e": {"Zr1": 0.29, "Zr2": 0.44}, "mean_basin_volumes_Å3": {"Zr": 20.6, "Pd": 24.6, "Al": 21.2}}, "structure": {"cell": {"a": 4.472, "c": 16.962}, "sites": [["Zr", "4e", 0, 0, 0.2494], ["Zr", "8g", 0, 0.5, 0.1152], ["Pd", "2a", 0, 0, 0], ["Al", "2b", 0, 0, 0.5]], "relaxed_in": "r²SCAN", "starting_structure": "a calculated one from the Alexandria database"}, "ground_state": {"method": "r²SCAN", "program": "our DFT code", "energy_above_hull_meV_per_atom": 88, "magnetic_order": "none"}, "run_times": {"this_property": ["Our DFT code, r²SCAN single point with Bader charges (8 atoms, 512 k-points): 22 s on 4 vCPUs (AMD EPYC)."]}}